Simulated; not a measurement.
{"material": "amorphous Si₅₁B₂₅Zr₂₄ oxynitride with 24% N", "nominal_atomic_percent": {"B": 9.35, "N": 15.03, "O": 47.58, "Si": 19.07, "Zr": 8.97}, "how_its_cells_were_made": "The learned potential PET-MAD-S 1.6 cooled 6 melts of about 98 atoms (starting temperature 4100 to 4400 K) at 110 to 120 K/ps, with its pressure corrected to DFT's, to 45% of their starting temperature, and then to 300 K in a few ps. VASP, in r²SCAN+rVV10 without spin, then relaxed each glass's atoms and volume at 0 K. Springs kept the hot anions from pairing. So fast a quench leaves more disorder than a real glass has, and the composition may really crystallise or unmix.", "caution": "Some of these results are doubtful; see the notes after them.", "cell": "Number 2 of 6. One cell's values scatter about the glass's.", "atoms_in_the_cell": {"B": 9, "N": 15, "O": 47, "Si": 19, "Zr": 9}, "structure": {"method": "A learned potential's quench, last relaxed in r²SCAN+rVV10 by our DFT code.", "cubic_cell_side_angstrom": 10.872, "positions_angstrom": {"B": [[6.56, 3.49, 1.7], [6.06, 7.84, 5.22], [8.68, 7.26, 10.81], [6.59, 5.53, 5.92], [7.41, 4.13, 3.9], [10.53, 6.63, 3.66], [9.66, 6.25, 5.97], [3.39, 5.28, 8.7], [1.06, 10.84, 10.02]], "N": [[7.95, 3.01, 4.58], [7.63, 8.06, 0.52], [9.43, 1.95, 0.14], [7.22, 1.08, 9.61], [6.9, 4.56, 7.01], [6.68, 2.43, 0.74], [7.6, 4.3, 2.36], [6.65, 5.17, 4.52], [2.38, 5.02, 9.47], [6.29, 6.91, 6.28], [0.66, 7.6, 7.8], [9.01, 6.89, 7.1], [0.66, 6.79, 2.64], [0.75, 3.09, 10.34], [10.55, 6.98, 5.09]], "O": [[5.32, 3.86, 2.19], [5.52, 6.49, 1.06], [2.29, 5.27, 1.26], [3.35, 2.97, 0.13], [9.83, 9.02, 1.32], [5.06, 8.9, 0.05], [0.8, 9.42, 9.92], [3.08, 8.44, 8.91], [4.74, 2.99, 6.74], [10.72, 9.56, 6.11], [1.45, 0.8, 6.86], [5.86, 10.51, 3.14], [0.08, 0.7, 9.18], [3.39, 5.32, 3.39], [1.21, 7.25, 10.57], [9.71, 1.66, 5.73], [8.56, 10.27, 7.78], [10.31, 4.19, 1.55], [9.73, 1.45, 3.0], [5.42, 7.59, 4.07], [2.66, 2.59, 8.4], [4.93, 1.14, 4.98], [6.61, 1.16, 7.05], [6.14, 9.74, 8.33], [3.56, 10.02, 4.12], [10.45, 5.42, 9.13], [7.91, 8.97, 3.08], [2.39, 0.16, 9.32], [4.05, 0.54, 7.43], [5.61, 3.32, 9.2], [4.69, 0.9, 10.15], [6.64, 9.11, 5.42], [3.01, 7.78, 2.65], [3.91, 1.43, 2.61], [1.51, 2.83, 2.66], [6.33, 7.13, 9.35], [2.01, 8.26, 5.23], [9.14, 7.62, 9.55], [1.02, 0.24, 0.57], [7.97, 0.27, 4.57], [1.27, 9.66, 2.99], [7.88, 10.79, 1.16], [9.68, 4.89, 5.93], [9.32, 6.04, 3.28], [9.62, 2.49, 8.19], [9.19, 6.12, 0.58], [4.42, 5.3, 7.92]], "Si": [[5.84, 2.02, 10.15], [5.1, 1.44, 6.51], [10.08, 6.8, 8.4], [5.49, 4.03, 7.75], [8.83, 1.6, 4.31], [1.54, 8.12, 9.18], [8.25, 9.27, 1.53], [6.05, 7.61, 0.03], [7.06, 9.94, 4.05], [4.5, 0.37, 3.63], [9.05, 5.11, 1.97], [2.27, 6.26, 2.57], [2.34, 3.33, 9.8], [2.46, 8.92, 3.8], [7.2, 0.15, 8.23], [7.94, 1.29, 0.28], [2.56, 1.06, 7.95], [10.32, 2.21, 9.63], [0.59, 8.11, 6.05]], "Zr": [[10.37, 0.33, 7.08], [0.14, 1.96, 1.58], [7.29, 7.91, 7.77], [8.62, 3.43, 6.59], [3.3, 3.3, 2.08], [0.83, 8.87, 1.24], [4.37, 9.95, 9.43], [5.38, 5.92, 2.98], [0.52, 5.26, 0.06]]}}, "density": {"method": "The volume that VASP's r²SCAN+rVV10 gave after the learned potential's quench.", "known_error": "It was 4% from the measured density (root mean square) in 45 oxide glasses and dense films.", "g_per_cm3": 3.12}, "thermal_conductivity": {"method": "Calculated by the harmonic theory of Allen and Feldman, in r²SCAN+rVV10 without spin, by our plane-wave PAW DFT code. That relaxed the cell's atoms again at its volume, to 0.003 eV/Å, and found its force constants by perturbation theory, at 500 eV and Γ. They were interpolated to 4×4×4 wavevectors, with the long-ranged forces of the Born charges. A mode's diffusivity sums its couplings to the others by the heat flux, and we gave that sum's delta function a Gaussian's standard deviation of 1.6 meV, which is four spacings of the lower half of the modes. The modes have Bose–Einstein statistics, and the structure is frozen at every temperature. Anharmonicity, the long free paths of sound waves, any electrons' heat and a film's interfaces are left out.", "known_error": "It usually reads low, and it failed its check on films. For about 55 bulk oxide glasses at room temperature, it gave a median 0.8 of the measured value, and 0.65 to 1.1 for eight in ten. About a quarter of those were measured as diffusivities, which we multiplied by our own heat capacities. For 19 oxide and nitride films the median was 0.8 too, but that range was 0.5 to 1.6, and it predicted the changes between one laboratory's films no better than assuming none. In–Zn and In–Ga–Zn oxides read 0.45 to 0.75, and no oxide of Hf or Zr could be checked. Other temperatures are nearly unchecked, and the cold values can be much lower still, as Si₃N₄'s was at 100 K.", "at_300_k_w_per_m_k": 0.773, "along_x_y_and_z_at_300_k_w_per_m_k": [0.75, 0.793, 0.778], "by_temperature_w_per_m_k": {"100 K": 0.39, "150 K": 0.537, "200 K": 0.64, "250 K": 0.715, "300 K": 0.773, "400 K": 0.855, "500 K": 0.907, "600 K": 0.941}}, "dielectric_response": {"method": "Perturbation theory in r²SCAN+rVV10 by our DFT code, on a shifted 2×2×2 mesh, with the ions' part from the harmonic modes at Γ. One soft mode can dominate that part in a cell.", "known_error": "These weren't themselves checked against measurements. In 356 oxide cells both constants were a median 2% above those of a method in VASP, whose static constant erred by about 25% against measured oxides. That one was 1.6 to 1.8 times too high for five of nine films with much La or Zr, and only 0.4 to 0.6 of the four highest measured constants, those of Nb₂O₅, SrTa₂O₆, LaLuO₃ and a bismuth borate.", "electronic_dielectric_constant": 3.16, "static_dielectric_constant": 8.72, "mean_born_charges_e": {"B": 2.21, "N": -2.24, "O": -1.97, "Si": 3.41, "Zr": 4.61}}, "notes_on_the_results": {"caution": ["In this cell, as last relaxed in r²SCAN+rVV10 by our DFT code, boron has only two neighbours within 2 Å at 1 of 9 sites. The learned potential's fast quench often leaves such atoms, which a real glass needn't have. In r²SCAN+rVV10, cells with them typically have a harmonic mode at 1,800 to 2,100 cm⁻¹, which cells without them lack."]}, "run_times": ["r²SCAN+rVV10 relaxation, perturbation theory with a field and Allen–Feldman sums in our DFT code (99 atoms): 413 s on 16 vCPUs (AMD EPYC)."]}